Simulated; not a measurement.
{"formula": "Bi2Te3", "space_group": "R-3m", "property": "sound speeds, the Debye temperature, and rough estimates of the thermal conductivity", "method": {"name": "Christoffel's equation for sound, starting from the crystal as relaxed in RPBE", "program": "dft", "in_general": "The elastic constants, from strained cells in the ground state's own method, give the speeds and the Debye temperature. Cahill's model gives the conductivity of a glass, and Slack's formula a rough one for the crystal, with no scattering calculated and the anharmonicity guessed from Poisson's ratio. In our test on 51 measured crystals, with r²SCAN's elastic constants, Slack's was typically off by a factor of 2.6, either way. The ground state's own program gives the stresses. Our own scripts fit the elastic constants to them, and apply the published formulas."}, "caution": "Some of these results are doubtful; see the notes after them.", "values": {"longitudinal_sound_speed_of_a_polycrystal_in_km/s": null, "shear_sound_speed_of_a_polycrystal_in_km/s": null, "Debye_mean_of_the_sound_speeds_in_km/s": null, "highest_sound_speed_in_any_direction_in_km/s": null, "lowest_sound_speed_in_any_direction_in_km/s": null, "acoustic_impedance_of_a_polycrystal_in_MRayl": null, "Debye_temperature_from_the_elastic_constants_in_K": null, "least_lattice_thermal_conductivity_at_300_K_by_Cahill's_model_in_W/(m_K)": null, "lattice_thermal_conductivity_at_300_K_by_Slack's_formula_in_W/(m_K)": null}, "structure": {"cell": {"a": 4.486, "c": 39.211}, "sites": [["Bi", "6c", 0, 0, 0.3864], ["Te", "3a", 0, 0, 0], ["Te", "6c", 0, 0, 0.2365]], "relaxed_in": "RPBE", "starting_structure": "a measured one from the Crystallography Open Database"}, "notes_on_the_results": {"notes": ["Sound, from the elastic constants by the DFT code's RPBE: there are no speeds to give.", "Elastic constants in GPa (atoms relaxed under strains of about 1%, x along a and y in the plane of a and b): C₁₁ = 39.6, C₁₂ = 9.0, C₁₃ = 0.4, C₃₃ = 1.4, C₄₄ = 0.0, C₁₄ = −0.1.", "Hill's mean would give a bulk modulus of 6.3 GPa and a shear modulus of 3.9 GPa. Those may be far off, and don't count as results, since the strain ε₄ costs too little to tell whether the crystal is mechanically stable."], "on_the_method": {"caveats": ["Its layers, chains or molecules are all but unbound in this functional, so its volume probably depends on where the relaxation stopped."]}}, "run_times": {"this_calculation": ["RPBE relaxation in a fixed cell for the elastic constants, 4 runs (5 atoms, 338 k-points): from 16 s (3 steps) to 18 s (4 steps) on 16 vCPUs (Intel Xeon), summing to 68 s.", "RPBE relaxation in a fixed cell for the elastic constants (5 atoms, 338 k-points, 1 step): 10 s on 4 vCPUs (Intel Xeon).", "RPBE single point for the elastic constants (5 atoms, 338 k-points): 6 s on 4 vCPUs (Intel Xeon).", "Together these used 19 vCPU-minutes."]}}